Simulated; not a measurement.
{"step": "MoH(NH3)Cp2* → MoH(NH2)Cp2* + H*", "abbreviations": {"Cp": "cyclopentadienyl, C5H5"}, "face": "β-Mo₂N(001)", "about": "Part of a network of reactions for the thermal atomic layer deposition of Mo2N on itself. The slab was cut from the crystal at rev-vdW-DF2's lattice (a = 4.244, c = 7.987 Å), and is 10.3 Å thick, with its lowest 67% of atoms held and Mo and N outermost. In rev-vdW-DF2 it had the lowest surface energy of 12 endings with the film's own formula, of 8 low-index faces that aren't polar, each in its smallest cell. In rev-vdW-DF2's tests of this slab with Cl, CO and an adatom, a finer k-mesh than the energies' moved an energy of adsorption by up to 0.03 eV (1.3%), a wider cell (where the site was the same) by 0.01 eV (0.4%), and more held layers by 0.01 eV (0.6%), where the percentages are of those energies' mean size. In rev-vdW-DF2 3.5% of the bulk crystal's phonon modes are imaginary, down to 125i cm⁻¹, so it may distort, though this slab didn't. By that functional's static energies this ending would take up more N wherever the film is stable, so a lone fragment here binds to a face that would probably be partly covered. Vibrations are taken on a rigid slab, so by the reduced mass the stretch of a bond to one of its N, other than H's, can be a quarter or more too low. The film is taken to be this form of the crystal, though it may grow in another, or be amorphous.", "method": "Plane-wave PAW DFT in our DFT code. rev-vdW-DF2 made the structures and vibrations, from starts that learned potentials proposed, and r²SCAN+rVV10, optB88-vdW and RPBE are single points on those structures. optB88-vdW is close kin to rev-vdW-DF2, so their agreement shows little, and RPBE has no dispersion, so it binds large fragments too weakly. A star marks what is adsorbed. Each fragment is alone in its cell on a clean face, where a film that grows is crowded and rough. Energies are electronic, with no zero-point energy unless they say so. The slab is Mo108N54, with its lowest 108 atoms held, in a cell of 1.62 nm² by 27.5 Å, with a dipole correction. Its k-mesh is 2×2 shifted for structures and 2×2 shifted for energies, which are extrapolated from a Gaussian smearing of 0.2 eV. Each energy had a search for lower electronic states. rev-vdW-DF2's also tested for a magnet, and the other methods have spin only where it found one. Wavenumbers are with the slab held still, so by the reduced mass the stretch of a bond to one of its atoms is too low, by up to about half where that atom is much the lighter. Reactants and products are each at their lowest found, and apart, from runs that aren't among those timed here. Atoms count as bonded within 1.22 times the sum of their covalent radii plus 0.1 Å, and hollows of different stacking aren't told apart.", "search": "The learned potential PET-MAD began 18 scans and 40 guesses with the bonds half made, and refined the lowest, which it also tried at 24 other places. Another learned potential climbed from 32 copies of the lowest tops. DFT tried 1 of the lowest paths, and a lower one may exist. Moves between sites and conformers are taken to be faster than the step. One calculator jumped between all these structures, which is the likely cause of any warning on its trajectory's energy.", "known_errors": ["Against 15 barriers of small molecules on Ru, Rh, Ir and NiAl, derived from measurements (three are those of functionals that match molecular beams, one of them RPBE), the mean absolute error was 0.41 eV (46% of the mean size) in rev-vdW-DF2, 0.50 (55%) in r²SCAN+rVV10, 0.35 (39%) in optB88-vdW and 0.16 (18%) in RPBE. On average rev-vdW-DF2 put the 7 from the gas 0.56 eV (77%) too low, the 5 splittings on the surface 0.29 eV (31%) too low and the 3 recombinations 0.28 eV (22%) too high. In rev-vdW-DF2, 29 differences between them of over 0.2 eV (0.87 on average) were 58% off, and 86% had the right sign. So rev-vdW-DF2 missed our pass mark (0.2 eV and 25%, with differences under 50% off and 85% right in sign). RPBE met it. Trends between faces are barely tested. No measured case had a halogen, a precursor or a large ligand, or was on Mo or a silicide.", "In all 26 whole reactions that were checked against tabulated enthalpies (of metal halides, carbonyls and RuO₄), all four methods put the way from the gaseous precursor to the film too far uphill, by a mean 1.6 to 1.9 eV a molecule (47% to 57% of the mean size). Their spread doesn't show this error, and how it's shared among the steps is unknown.", "A random 162 steps were searched again on PET-MAD alone, about three times as hard and from another seed. In rev-vdW-DF2 its top was over 0.1 eV lower (about 14% of a typical barrier) in 24, and that much higher in 11. Only 10 of the lower ones were converged saddles that lead to the products, and those were at most 0.5 eV lower.", "As a test of the program alone, VASP made r²SCAN+rVV10 single points on the same structures for 1099 steps of smaller fragments without spin. Its barriers differed from our DFT code's by a mean 0.004 eV (0.6% of their mean size), and by at most 0.03."], "outcome": "The top is a saddle that was converged on DFT's forces, with a negative curvature along its mode. DFT relaxations from its two sides gave the structures before and after it. Those could stop at 0.05 eV/Å, so either may be a shelf and no true minimum.", "top_above_the_reactants_eV": {"rev-vdW-DF2": 1.2, "r²SCAN+rVV10": 1.34, "optB88-vdW": 1.14, "RPBE": 0.94, "range": "0.40 eV, 35% of their mean size (0.20 eV without RPBE)"}, "reaction_energy_eV": {"rev-vdW-DF2": -0.8, "r²SCAN+rVV10": -0.7, "optB88-vdW": -0.82, "RPBE": -1.01, "range": "0.31 eV, 37% of their mean size (0.12 eV without RPBE)", "signs": "agree"}, "rates": {"about": "By transition-state theory, at kT/h over the highest in free energy of the top and the two sides, with no tunnelling, diffusion or count of equivalent paths. Where two fragments meet, a constant is per site, and is to be multiplied by both coverages. The adsorbate's atoms vibrate harmonically on a rigid slab, with imaginary modes and those under 50 cm⁻¹ raised to that, which understates the entropy of what is loosely bound.", "°C": [200, 300, 400], "forward": {"rev-vdW-DF2_zero_point_change_to_the_top_eV": -0.03, "rev-vdW-DF2_prefactor_over_the_top_at_300_°C_per_s": "2.2e+12", "log10_rate_constant_per_s": {"rev-vdW-DF2": [0.0, 2.1, 3.6], "r²SCAN+rVV10": [-1.5, 0.8, 2.5], "optB88-vdW": [0.6, 2.6, 4.0], "RPBE": [2.8, 4.4, 5.5], "range": [4.3, 3.6, 3.0], "range_without_RPBE": [2.1, 1.8, 1.5]}}, "backward": {"rev-vdW-DF2_zero_point_change_to_the_top_eV": 0.02, "rev-vdW-DF2_prefactor_over_the_top_at_300_°C_per_s": "2.5e+12", "log10_rate_constant_per_s": {"rev-vdW-DF2": [-9.1, -5.4, -2.8], "r²SCAN+rVV10": [-9.6, -5.7, -3.1], "optB88-vdW": [-8.7, -5.1, -2.5], "RPBE": [-8.6, -4.9, -2.4], "range": [1.0, 0.8, 0.7], "range_without_RPBE": [0.9, 0.6, 0.6]}}}, "in_rev-vdW-DF2": {"apart": {"MoH(NH3)Cp2*": "Mo to 4 Mo and 1 N; C to 2 Mo (×4); H to 1 Mo (×2); C to 1 Mo (×5)", "MoH(NH2)Cp2*": "Mo to 4 Mo; C to 1 Mo (×2); C to 2 Mo (×2); H to 1 Mo (×2); N to 1 Mo", "H*": "H to 4 Mo"}, "along_the_path": {"before": {"eV_against_the_top_on_the_structures_mesh": -0.44, "parting_N23–H25_Å": 1.04, "bonded": "Mo to 2 Mo and 1 N; C to 1 Mo (×2); C to 2 Mo (×2); H to 1 Mo (×3)"}, "top": {"eV_against_the_top_on_the_structures_mesh": 0.0, "parting_N23–H25_Å": 1.3, "bonded": "Mo to 2 Mo and 1 N; C to 1 Mo (×2); C to 2 Mo (×2); H to 1 Mo (×3); N to 1 Mo; H to 2 Mo"}, "after": {"eV_against_the_top_on_the_structures_mesh": -1.28, "parting_N23–H25_Å": 2.59, "bonded": "Mo to 2 Mo and 1 N; C to 1 Mo (×2); C to 2 Mo (×2); H to 1 Mo (×3); N to 1 Mo; H to 4 Mo"}}, "at_the_top": {"bonds_to_the_slab_Å": {"Mo1–N(s)": [2.22], "Mo1–Mo(s)": [2.64, 2.87], "C4–Mo(s)": [2.24], "C6–Mo(s)": [2.3, 2.35], "H7–Mo(s)": [2.1], "C8–Mo(s)": [2.27, 2.39], "H9–Mo(s)": [2.13], "C10–Mo(s)": [2.24], "H22–Mo(s)": [1.92], "N23–Mo(s)": [2.31], "H25–Mo(s)": [1.97, 2.15]}, "own_bonds_Å": {"Mo1–C2": 2.26, "C2–C4": 1.51, "C4–C6": 1.46, "C6–H7": 1.15, "C6–C8": 1.48, "C2–C10": 1.53, "C8–C10": 1.47, "Mo1–C12": 2.4, "Mo1–C14": 2.44, "C12–C14": 1.42, "Mo1–C16": 2.32, "C14–C16": 1.42, "Mo1–C18": 2.27, "C16–C18": 1.44, "Mo1–C20": 2.32, "C12–C20": 1.42, "C18–C20": 1.42, "Mo1–H22": 1.85, "Mo1–N23": 2.27, "N23–H25": 1.3}, "bader_charge_e": -0.98, "bader_charges_e": {"Mo1": 1.22, "C2": -0.2, "C4": -0.19, "C6": -0.28, "C8": -0.27, "C10": -0.24, "C12": -0.09, "C14": -0.1, "C16": -0.15, "C18": -0.15, "C20": -0.12, "N23": -1.09}, "work_function_eV": {"clean": 4.16, "with_it": 3.45}, "d_band_centre_of_the_bonded_atoms_when_clean_eV": -0.32, "largest_move_of_a_slab_atom_Å": 0.22, "wavenumbers_cm-1": "1028i 54 57 71 116 157 182 206 251 272 291 315 318 329 337 348 370 383 444 455 557 560 577 588 656 714 718 735 764 770 775 800 804 812 826 834 850 857 902 903 925 937 974 987 996 1000 1029 1030 1042 1051 1056 1108 1133 1146 1178 1230 1234 1252 1280 1318 1340 1360 1382 1400 1417 1467 2476 2561 2871 2988 3034 3040 3115 3136 3141 3153 3320 3418", "structure_Å": "Mo1 0.00 0.00 1.99; C2 1.64 1.42 2.59; H3 1.63 1.44 3.70; C4 1.35 2.78 2.02; H5 0.60 3.42 2.50; C6 2.57 3.36 1.47; H7 2.81 4.43 1.80; C8 3.62 2.32 1.49; H9 4.68 2.59 1.77; C10 3.05 1.09 2.08; H11 3.72 0.49 2.71; C12 -2.05 0.27 3.21; H13 -2.78 1.04 2.96; C14 -2.06 -1.06 2.73; H15 -2.86 -1.52 2.14; C16 -0.91 -1.73 3.23; H17 -0.67 -2.77 3.07; C18 -0.21 -0.80 4.10; H19 0.68 -1.02 4.68; C20 -0.92 0.43 4.07; H21 -0.65 1.35 4.59; H22 -0.96 1.50 1.48; N23 1.71 -1.49 1.95; H24 1.52 -2.32 2.51; H25 2.44 -1.98 1.00; H26 2.52 -0.99 2.34; Mo(s) 0.98 -1.53 -0.23; N(s) 0.93 0.60 0.06; Mo(s) -1.31 0.66 -0.21; Mo(s) 1.03 2.77 -0.20; Mo(s) 3.04 4.81 -0.25; Mo(s) 5.13 2.75 -0.31; Mo(s) 3.14 0.79 -0.13; Mo(s) 3.08 -3.58 -0.28"}}, "notes": ["Whatever has over nine atoms other than H is in a wider cell than the rest. Each energy is taken against its own cell's clean slab."], "doubts": ["Some of these results are doubtful; see the notes after them."], "notes_on_the_results": {"doubts": ["MoH(NH3)Cp2* has a ring that lies on the slab, and holds its Mo by only one carbon, so it's well on the way to splitting.", "MoH(NH2)Cp2* has a ring that lies on the slab, and holds its Mo by only one carbon, so it's well on the way to splitting."]}, "run_times": ["a search for a fragment's poses with the learned potential PET-MAD (188 atoms): 2,244 s on 16 vCPUs (Intel Xeon).", "a search for a step's saddles with the learned potential PET-MAD (188 atoms): 2,140 s on 16 vCPUs (AMD EPYC).", "rev-vdW-DF2 search for a saddle and its ends in our DFT code, with the learned potential PET-MAD choosing the steps (188 atoms): 2,322 s on 16 vCPUs (AMD EPYC).", "rev-vdW-DF2 relaxation of a slab in our DFT code (162 atoms): 446 s on 16 vCPUs (Intel Xeon).", "rev-vdW-DF2 single point on a slab in our DFT code, with a search for lower electronic states, 3 runs (162 to 188 atoms): 73 to 1,078 s each on 16 vCPUs (AMD EPYC, Intel Xeon).", "r²SCAN+rVV10 single point on a slab in our DFT code, with a search for lower electronic states, 2 runs (162 to 188 atoms): 229 to 613 s each on 16 vCPUs (AMD EPYC, Intel Xeon).", "optB88-vdW single point on a slab in our DFT code, with a search for lower electronic states, 2 runs (162 to 188 atoms): 88 to 138 s each on 16 vCPUs (Intel Xeon).", "RPBE single point on a slab in our DFT code, with a search for lower electronic states, 2 runs (162 to 188 atoms): 68 to 144 s each on 16 vCPUs (AMD EPYC, Intel Xeon).", "searches for saddles and their ends with a learned potential, and not DFT (188 atoms): 26 s on one shared H100.", "rev-vdW-DF2 force constants of an adsorbate by finite differences in our DFT code, 5 runs (188 atoms): 1,795 to 3,866 s each on 16 vCPUs (AMD EPYC, Intel Xeon)."]}